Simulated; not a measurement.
{"formula": "Sc4Rh2CuIn", "space_group": "R-3m", "property": "plasma frequency and Fermi velocity", "method": {"name": "r²SCAN", "program": "The DFT code and BoltzTraP2 26.3.1", "known_error": "In our tests on 28 metals, its plasma frequencies missed the measured ones by 13% in the median and were mostly too high, most of all in the magnets Fe and FeSn, at 1.7 and 2.6 times the measured."}, "notes": ["BoltzTraP2 interpolated the bands from 1030 irreducible k-points. The sums over the Fermi surface are at 300 K, without spin–orbit coupling. The plasma frequency is Drude's, unscreened. All electrons are taken to have one mean free path λ, which isn't calculated. Correlations that make electrons heavier are left out."], "values": {"plasma_frequency_eV": 4.06, "rms_fermi_velocity_1e5_m_per_s": 4.5, "resistivity_times_mean_free_path_1e-16_ohm_m2": 14.2, "lowest_plasma_frequency_eV": 4.0, "highest_plasma_frequency_eV": 4.19, "resistivity_times_mean_free_path_along_best_axis_1e-16_ohm_m2": 13.7, "resistivity_times_mean_free_path_along_worst_axis_1e-16_ohm_m2": 14.5}, "structure": {"cell": {"a": 4.669, "c": 22.964}, "sites": [["Sc", "6c", 0, 0, 0.118], ["Sc", "6c", 0, 0, 0.3695], ["Rh", "6c", 0, 0, 0.249], ["Cu", "3a", 0, 0, 0], ["In", "3b", 0, 0, 0.5]], "relaxed_in": "r²SCAN", "starting_structure": "a calculated one from the Alexandria database"}, "ground_state": {"method": "r²SCAN", "program": "dft", "energy_above_hull_meV_per_atom": 85, "magnetic_order": "none"}, "notes_on_the_results": {"notes": ["The plasma frequency is 4.00 eV in the ab plane and 4.19 along c, with a root mean square of 4.06. On their own k-mesh, these sums have 0.56 states per eV and atom at the Fermi level.", "The resistivity times λ is 14.5 × 10⁻¹⁶ Ω m² in the ab plane and 13.7 along c, with a harmonic mean of 14.2."]}, "run_times": {"this_property": ["r²SCAN single point with band energies, 2 runs (8 atoms, 338 k-points): 13 s (bands at 58 k-points) and 18 s (bands at 144 k-points) on 4 vCPUs (AMD EPYC).", "r²SCAN single point with band energies, 5 runs (8 atoms, 338 k-points): from 12 s (bands at 320 k-points) to 25 s (bands at 1,030 k-points) on 16 vCPUs (AMD EPYC), summing to 83 s.", "BoltzTraP2, band interpolation and Boltzmann transport, 4 runs (8 atoms, 5 bands): from 3 s (58 irreducible k-points) to 6 s (1,030 irreducible k-points) on 4 vCPUs (AMD EPYC), summing to 16 s.", "Together these used 25 vCPU-minutes."]}}